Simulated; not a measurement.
{"material": "Ta₂C on N-terminated diamond(111)", "family": "contacts to diamond", "design": {"semiconductor": "diamond", "face": "(111)", "contact": "Ta2C", "termination": "N"}, "name": "Ta₂C on N-terminated diamond(111)", "semiconductor": "diamond", "semiconductor_face": "(111)", "contact": "Ta2C", "contact_structure": "relaxed from COD 8101059", "contact_space_group": "P-3m1", "spin": "none, so any magnetic order is left out", "terminating_element": "N", "segregated_element": null, "method": "Periodic cells of alternating semiconductor and contact, each with two interfaces and its own orientation of the contact, which takes the strain. The learned potential PET-MAD chose each cell's endings and arrangement. Our DFT code then relaxed all but the semiconductor's middle in r²SCAN (PAW, 480 eV). A barrier joins r²SCAN's Fermi level to the bulk's HSE06 band edges through the electrostatic potential in that middle, with spin–orbit coupling in the valence edge. It and the interface energy are means of the cell's two interfaces. The interface energy is against the bulk semiconductor and the strained contact, whose strain energy is the learned potential's, at the chemical potentials given, which are in the middle of any range that is left free, and against the pure element for any added atoms. That with no reservoir has each cell at the potentials that favour it least, of those that the two crystals allow. A relaxation has settled once its forces are under 0.12 eV/Å and the next step promises under 0.03 eV, or once they are under 0.35 eV/Å and two steps have gained under 0.03 eV.", "check_against_measurements": {"summary": "This method failed its comparison with measurements on such contacts. Against published hole barriers of 38 contacts on bare or terminated diamond, it was 0.62 eV off (root mean square), and 0.31 eV too high on average. The difference between two contacts or terminations was 0.66 eV off, which ties with the 0.67 eV of predicting none. Compounds and interface energies are unchecked. That comparison came before terminated faces were made to keep their order, and a rerun of most of those cases was no better. The calculated gap is 5.30 eV, against a measured 5.47 (as quoted by Baumann and Nemanich, Journal of Applied Physics 83, 2072, 1998). So these values are this method's, and aren't known to be a real contact's.", "properties": {}}, "notes": ["with one cell, the barrier is that of the arrangement found, and another search could give a different one", "every interface is clean and at 0 K; the search lets the outer 3 to 4 Å of each crystal mix, which for a reactive metal can take up most or all of the contact, as that may be only 11 Å thick", "the search is short and can miss the lowest arrangement, and the barriers have no image lowering or band bending", "the k-mesh is shifted to leave out the zone's centre, so states at a band's very edge aren't sampled; a negative barrier means that the Fermi level lies in the band, and its size is rough", "VASP supplied the band edges' small steps from the k-mesh to the true extrema, and the spin–orbit shift", "each face has one terminating atom for each of its outer atoms, and the search favoured arrangements that keep that layer on it under the contact"], "electron_barrier_eV": 3.45, "hole_barrier_eV": 1.84, "hse06_band_gap_eV": 5.3, "interface_energy_J_per_m2": 2.82, "interface_energy_with_no_reservoir_J_per_m2": 2.82, "values_are": "means over the cells", "cells_without_a_result": 0, "barrier_standard_error_eV": 0.17, "barrier_standard_error_is": "from the 0.17 eV by which such a contact's cells usually scatter", "chemical_potentials_against_the_elements_eV": {"C": 0.0, "Ta": -1.1}, "cells": [{"contact_face": "(0001)", "contact_strains_percent": [-6.5, -6.5], "area_angstrom2": 22.0, "formula": "C97N8Ta18", "electron_barrier_eV": 3.45, "hole_barrier_eV": 1.84, "interface_energy_J_per_m2": 2.82, "k_mesh": [6, 6, 1], "largest_force_eV_per_angstrom": 0.296, "relaxation_settled": true, "thickest_mixed_layer_angstrom": 0.0, "contact_atoms": 27, "contact_atoms_over_3.6_angstrom_from_the_semiconductors": 21, "structure_from_the_learned_potential": {"lattice_angstrom": [[5.035, 0.0, 0.0], [-2.518, 4.361, 0.0], [-0.014, -0.683, 39.928]], "species": ["Ta", "Ta", "Ta", "C", "C", "C", "Ta", "Ta", "Ta", "N", "N", "N", "N", "C", "C", "C", "C", "C", "C", "C", "C", "C", "C", "C", "C", "C", "C", "C", "C", "C", "C", "C", "C", "C", "C", "C", "C", "C", "C", "C", "C", "C", "C", "C", "C", "C", "C", "C", "C", "C", "C", "C", "C", "C", "C", "C", "C", "C", "C", "C", "C", "C", "C", "C", "C", "C", "C", "C", "C", "C", "C", "C", "C", "C", "C", "C", "C", "C", "C", "C", "C", "C", "C", "C", "C", "C", "C", "C", "C", "C", "C", "C", "C", "C", "C", "C", "C", "C", "C", "C", "C", "N", "N", "N", "N", "Ta", "Ta", "Ta", "C", "C", "C", "Ta", "Ta", "Ta", "Ta", "Ta", "Ta", "C", "C", "C", "Ta", "Ta", "Ta"], "cartesian_positions_angstrom": [[1.449, 1.802, -16.153], [-1.058, 3.243, -16.134], [3.97, 0.333, -16.132], [0.614, 0.33, -14.842], [3.144, 1.788, -14.837], [0.611, 3.251, -14.772], [2.268, 0.377, -13.493], [2.328, 3.198, -13.44], [-0.201, 1.74, -13.433], [0.339, 0.219, -12.077], [3.395, 1.988, -12.049], [0.97, 2.665, -11.874], [0.282, 3.858, -11.815], [0.084, 0.054, -10.612], [3.663, 2.125, -10.581], [1.224, 2.247, -10.5], [0.05, 4.278, -10.475], [1.299, 0.745, -10.06], [3.801, 0.71, -10.03], [2.509, 2.934, -10.043], [-0.045, 2.866, -9.934], [1.279, 0.738, -8.485], [3.798, 0.722, -8.476], [2.522, 2.926, -8.486], [-0.021, 2.884, -8.439], [2.534, 1.46, -7.976], [1.261, 3.63, -7.96], [-1.255, 3.64, -7.956], [0.012, 1.442, -7.951], [1.262, 3.632, -6.418], [2.528, 1.458, -6.424], [-1.259, 3.636, -6.414], [0.009, 1.444, -6.414], [2.521, 0.004, -5.906], [1.266, 2.177, -5.905], [-1.251, 2.178, -5.906], [5.04, -0.003, -5.893], [0.001, 4.364, -4.367], [1.262, 2.179, -4.366], [5.039, -0.002, -4.362], [3.78, 2.181, -4.367], [1.261, 0.726, -3.853], [0.005, 2.91, -3.851], [3.78, 0.725, -3.849], [2.52, 2.908, -3.851], [1.259, 0.727, -2.313], [0.0, 2.907, -2.313], [3.777, 0.727, -2.313], [2.518, 2.907, -2.313], [2.518, 1.454, -1.799], [1.259, 3.634, -1.799], [0.0, 1.454, -1.799], [-1.259, 3.634, -1.799], [2.518, 1.454, -0.257], [1.259, 3.634, -0.257], [0.0, 1.454, -0.257], [-1.259, 3.634, -0.257], [-1.259, 2.18, 0.257], [-2.518, 4.361, 0.257], [1.259, 2.18, 0.257], [0.0, 4.361, 0.257], [-1.259, 2.18, 1.799], [-2.518, 4.361, 1.799], [1.259, 2.18, 1.799], [0.0, 4.361, 1.799], [0.0, 2.907, 2.313], [1.259, 0.727, 2.313], [2.518, 2.907, 2.313], [3.777, 0.727, 2.313], [-0.001, 2.914, 3.848], [1.259, 0.729, 3.853], [2.519, 2.912, 3.858], [3.768, 0.736, 3.85], [2.514, 1.46, 4.359], [-1.257, 3.635, 4.362], [-0.005, 1.458, 4.361], [1.258, 3.641, 4.358], [2.509, 1.462, 5.887], [-0.009, 1.458, 5.899], [-1.262, 3.641, 5.898], [1.255, 3.642, 5.899], [3.763, 2.181, 6.403], [1.252, 2.185, 6.41], [2.514, 0.016, 6.406], [0.002, 0.002, 6.414], [3.762, 2.182, 7.943], [2.518, 0.018, 7.942], [1.256, 2.19, 7.95], [0.003, 0.002, 7.965], [-0.032, 2.93, 8.422], [1.271, 0.745, 8.476], [2.515, 2.9, 8.474], [3.787, 0.725, 8.476], [-0.059, 2.937, 9.918], [2.508, 2.887, 10.024], [1.276, 0.756, 10.033], [3.808, 0.716, 10.046], [1.204, 3.564, 10.463], [0.038, 1.528, 10.482], [-1.363, 3.707, 10.573], [2.604, 1.414, 10.596], [0.953, 3.154, 11.805], [0.27, 1.96, 11.859], [-1.617, 3.891, 12.037], [2.868, 1.29, 12.064], [-1.113, 2.516, 13.418], [1.413, 1.055, 13.429], [1.458, 4.055, 13.48], [0.599, 2.568, 14.76], [-1.92, 4.003, 14.823], [3.108, 1.104, 14.827], [2.27, 2.557, 16.12], [-0.241, 4.006, 16.12], [-0.236, 1.114, 16.14], [-1.084, 2.556, 18.638], [1.434, 4.009, 18.634], [1.435, 1.102, 18.638], [0.595, 2.555, 19.957], [-1.922, 4.009, 19.957], [3.113, 1.1, 19.957], [-0.245, 1.1, 21.276], [2.274, 2.554, 21.277], [-0.244, 4.007, 21.281]]}, "structure_relaxed_in_r2scan": {"lattice_angstrom": [[5.035, 0.0, 0.0], [-2.518, 4.361, 0.0], [-0.05, -0.726, 39.92]], "species": ["Ta", "Ta", "Ta", "C", "C", "C", "Ta", "Ta", "Ta", "N", "N", "N", "N", "C", "C", "C", "C", "C", "C", "C", "C", "C", "C", "C", "C", "C", "C", "C", "C", "C", "C", "C", "C", "C", "C", "C", "C", "C", "C", "C", "C", "C", "C", "C", "C", "C", "C", "C", "C", "C", "C", "C", "C", "C", "C", "C", "C", "C", "C", "C", "C", "C", "C", "C", "C", "C", "C", "C", "C", "C", "C", "C", "C", "C", "C", "C", "C", "C", "C", "C", "C", "C", "C", "C", "C", "C", "C", "C", "C", "C", "C", "C", "C", "C", "C", "C", "C", "C", "C", "C", "C", "N", "N", "N", "N", "Ta", "Ta", "Ta", "C", "C", "C", "Ta", "Ta", "Ta", "Ta", "Ta", "Ta", "C", "C", "C", "Ta", "Ta", "Ta"], "cartesian_positions_angstrom": [[1.46, 1.795, -16.164], [-1.048, 3.239, -16.133], [3.984, 0.328, -16.131], [0.616, 0.324, -14.835], [3.16, 1.788, -14.838], [0.614, 3.26, -14.801], [2.266, 0.395, -13.514], [2.314, 3.186, -13.444], [-0.175, 1.76, -13.429], [0.304, 0.212, -12.084], [3.401, 1.996, -12.062], [0.969, 2.676, -11.875], [0.26, 3.86, -11.835], [0.06, 0.055, -10.627], [3.663, 2.135, -10.603], [1.213, 2.254, -10.499], [0.027, 4.282, -10.482], [1.278, 0.749, -10.078], [3.78, 0.718, -10.045], [2.505, 2.94, -10.042], [-0.054, 2.878, -9.937], [1.264, 0.743, -8.503], [3.781, 0.737, -8.493], [2.511, 2.936, -8.49], [-0.031, 2.899, -8.44], [2.514, 1.469, -7.987], [1.25, 3.648, -7.967], [-1.272, 3.653, -7.958], [-0.004, 1.452, -7.957], [1.251, 3.635, -6.425], [2.518, 1.46, -6.438], [-1.265, 3.643, -6.42], [0.0, 1.452, -6.42], [2.514, 0.008, -5.912], [1.258, 2.181, -5.911], [-1.262, 2.183, -5.916], [5.028, 0.001, -5.91], [0.001, 4.363, -4.368], [1.261, 2.184, -4.367], [5.032, 0.003, -4.371], [3.775, 2.185, -4.373], [1.258, 0.728, -3.856], [-0.002, 2.908, -3.856], [3.775, 0.732, -3.855], [2.518, 2.912, -3.853], [1.259, 0.727, -2.313], [0.0, 2.907, -2.313], [3.777, 0.727, -2.313], [2.518, 2.907, -2.313], [2.518, 1.454, -1.799], [1.259, 3.634, -1.799], [0.0, 1.454, -1.799], [-1.259, 3.634, -1.799], [2.518, 1.454, -0.257], [1.259, 3.634, -0.257], [0.0, 1.454, -0.257], [-1.259, 3.634, -0.257], [-1.259, 2.18, 0.257], [-2.518, 4.361, 0.257], [1.259, 2.18, 0.257], [0.0, 4.361, 0.257], [-1.259, 2.18, 1.799], [-2.518, 4.361, 1.799], [1.259, 2.18, 1.799], [0.0, 4.361, 1.799], [0.0, 2.907, 2.313], [1.259, 0.727, 2.313], [2.518, 2.907, 2.313], [3.777, 0.727, 2.313], [0.001, 2.905, 3.857], [1.259, 0.718, 3.853], [2.517, 2.911, 3.853], [3.783, 0.724, 3.854], [2.518, 1.453, 4.355], [-1.258, 3.629, 4.378], [0.005, 1.45, 4.372], [1.259, 3.633, 4.376], [2.513, 1.45, 5.895], [-0.004, 1.446, 5.916], [-1.262, 3.628, 5.92], [1.257, 3.628, 5.919], [3.766, 2.167, 6.423], [1.258, 2.173, 6.428], [2.517, 0.005, 6.422], [-0.001, -0.007, 6.441], [3.771, 2.166, 7.959], [2.524, 0.006, 7.96], [1.258, 2.182, 7.97], [0.008, -0.007, 7.991], [-0.029, 2.917, 8.443], [1.276, 0.733, 8.489], [2.524, 2.889, 8.496], [3.79, 0.715, 8.504], [-0.059, 2.929, 9.938], [2.507, 2.891, 10.049], [1.268, 0.748, 10.041], [3.797, 0.708, 10.08], [1.196, 3.559, 10.488], [0.028, 1.522, 10.504], [-1.359, 3.704, 10.604], [2.586, 1.418, 10.628], [0.947, 3.142, 11.84], [0.266, 1.939, 11.881], [-1.62, 3.855, 12.063], [2.837, 1.288, 12.087], [-1.097, 2.474, 13.427], [1.381, 1.034, 13.444], [1.461, 4.04, 13.516], [0.596, 2.541, 14.804], [-1.923, 3.96, 14.841], [3.091, 1.072, 14.837], [2.259, 2.518, 16.133], [-0.252, 3.97, 16.136], [-0.248, 1.076, 16.166], [-1.099, 2.519, 18.647], [1.418, 3.968, 18.636], [1.424, 1.062, 18.654], [0.579, 2.517, 19.962], [-1.937, 3.968, 19.961], [3.097, 1.06, 19.962], [-0.265, 1.059, 21.269], [2.259, 2.517, 21.278], [-0.259, 3.966, 21.286]]}}], "run_times": ["structure search with the learned potential PET-MAD, 2 runs (123 to 205 atoms): 765 to 2,086 s each on 16 vCPUs (AMD EPYC).", "r²SCAN relaxation in our DFT code (123 atoms): 156 s on 16 vCPUs (Intel Xeon).", "r²SCAN single point in our DFT code (123 atoms): 177 s on 16 vCPUs (AMD EPYC)."]}